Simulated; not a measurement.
{"step": "N(CH3)3* → CH3N(CH2)CH3* + H*", "face": "NiAl(110)", "about": "Part of a network of reactions for the thermal atomic layer deposition of NiAl on itself. The slab was cut from the crystal at rev-vdW-DF2's lattice (a = 2.881 Å), and is 6.2 Å thick, with its lowest 50% of atoms held and Al and Ni outermost. In rev-vdW-DF2 it had the lowest surface energy of 8 endings of 5 low-index faces that aren't polar, each in its smallest cell, at chemical potentials midway between those of the film's equilibria with its two neighbouring solids. In rev-vdW-DF2's tests of this slab with Cl, CO and an adatom, a finer k-mesh than the energies' moved an energy of adsorption by up to 0.02 eV (1.2%), a wider cell (where the site was the same) by 0.01 eV (1.1%), and more held layers by 0.04 eV (2.9%), where the percentages are of those energies' mean size.", "method": "Plane-wave PAW DFT in our DFT code. rev-vdW-DF2 made the structures and vibrations, from starts that learned potentials proposed, and r²SCAN+rVV10, optB88-vdW and RPBE are single points on those structures. optB88-vdW is close kin to rev-vdW-DF2, so their agreement shows little, and RPBE has no dispersion, so it binds large fragments too weakly. A star marks what is adsorbed. Each fragment is alone in its cell on a clean face, where a film that grows is crowded and rough. Energies are electronic, with no zero-point energy unless they say so. The slab is Al32Ni32, with its lowest 32 atoms held, in a cell of 0.94 nm² by 22.5 Å, with a dipole correction. Its k-mesh is 2×2 shifted for structures and 3×3 for energies, which are extrapolated from a Gaussian smearing of 0.2 eV. Each energy had a search for lower electronic states. rev-vdW-DF2's also tested for a magnet, and the other methods have spin only where it found one. Wavenumbers are with the slab held still, so by the reduced mass the stretch of a bond to one of its atoms is too low, by up to about half where that atom is much the lighter. Reactants and products are each at their lowest found, and apart, from runs that aren't among those timed here. Free molecules and solids were relaxed in rev-vdW-DF2 too, in cells and meshes of their own, and each method has one cutoff for them and the slab. Atoms count as bonded within 1.22 times the sum of their covalent radii plus 0.1 Å, and hollows of different stacking aren't told apart.", "search": "The learned potential PET-MAD began 18 scans and 40 guesses with the bonds half made, and refined the lowest, which it also tried at 24 other places. Another learned potential climbed from 32 copies of the lowest tops. DFT tried 2 of the lowest paths, and a lower one may exist. Moves between sites and conformers are taken to be faster than the step. One calculator jumped between all these structures, which is the likely cause of any warning on its trajectory's energy.", "known_errors": ["Against 15 barriers of small molecules on Ru, Rh, Ir and NiAl, derived from measurements (three are those of functionals that match molecular beams, one of them RPBE), the mean absolute error was 0.41 eV (46% of the mean size) in rev-vdW-DF2, 0.50 (55%) in r²SCAN+rVV10, 0.35 (39%) in optB88-vdW and 0.16 (18%) in RPBE. On average rev-vdW-DF2 put the 7 from the gas 0.56 eV (77%) too low, the 5 splittings on the surface 0.29 eV (31%) too low and the 3 recombinations 0.28 eV (22%) too high. In rev-vdW-DF2, 29 differences between them of over 0.2 eV (0.87 on average) were 58% off, and 86% had the right sign. So rev-vdW-DF2 missed our pass mark (0.2 eV and 25%, with differences under 50% off and 85% right in sign). RPBE met it. Trends between faces are barely tested. No measured case had a halogen, a precursor or a large ligand, or was on Mo or a silicide.", "A random 162 steps were searched again on PET-MAD alone, about three times as hard and from another seed. In rev-vdW-DF2 its top was over 0.1 eV lower (about 14% of a typical barrier) in 24, and that much higher in 11. Only 10 of the lower ones were converged saddles that lead to the products, and those were at most 0.5 eV lower.", "As a test of the program alone, VASP made r²SCAN+rVV10 single points on the same structures for 1099 steps of smaller fragments without spin. Its barriers differed from our DFT code's by a mean 0.004 eV (0.6% of their mean size), and by at most 0.03."], "outcome": "The top is a saddle that was converged on DFT's forces, with a negative curvature along its mode. DFT relaxations from its two sides gave the structures before and after it. Those could stop at 0.05 eV/Å, so either may be a shelf and no true minimum.", "top_above_the_reactants_eV": {"rev-vdW-DF2": 1.29, "r²SCAN+rVV10": 1.23, "optB88-vdW": 1.41, "RPBE": 1.51, "range": "0.28 eV, 21% of their mean size (0.18 eV without RPBE)"}, "top_above_the_free_molecule_eV": {"rev-vdW-DF2": 0.28, "r²SCAN+rVV10": 0.13, "optB88-vdW": 0.31, "RPBE": 1.36, "range": "1.23 eV, 237% of their mean size (0.18 eV without RPBE)", "signs": "agree"}, "reaction_energy_eV": {"rev-vdW-DF2": 0.48, "r²SCAN+rVV10": 0.32, "optB88-vdW": 0.58, "RPBE": 0.74, "range": "0.42 eV, 79% of their mean size (0.26 eV without RPBE)", "signs": "agree"}, "rates": {"about": "By transition-state theory, at kT/h over the highest in free energy of the top and the two sides, with no tunnelling, diffusion or count of equivalent paths. Where two fragments meet, a constant is per site, and is to be multiplied by both coverages. The adsorbate's atoms vibrate harmonically on a rigid slab, with imaginary modes and those under 50 cm⁻¹ raised to that, which understates the entropy of what is loosely bound.", "°C": [200, 300, 400], "forward": {"rev-vdW-DF2_zero_point_change_to_the_top_eV": -0.17, "rev-vdW-DF2_prefactor_over_the_top_at_300_°C_per_s": "1.8e+12", "log10_rate_constant_per_s": {"rev-vdW-DF2": [0.3, 2.4, 3.9], "r²SCAN+rVV10": [0.9, 2.9, 4.4], "optB88-vdW": [-1.0, 1.4, 3.1], "RPBE": [-2.1, 0.5, 2.3], "range": [3.0, 2.4, 2.1], "range_without_RPBE": [1.9, 1.5, 1.3]}}, "backward": {"rev-vdW-DF2_zero_point_change_to_the_top_eV": 0.0, "rev-vdW-DF2_prefactor_over_the_top_at_300_°C_per_s": "6.7e+12", "log10_rate_constant_per_s": {"rev-vdW-DF2": [4.1, 5.7, 6.8], "r²SCAN+rVV10": [3.1, 4.8, 6.0], "optB88-vdW": [4.0, 5.6, 6.7], "RPBE": [4.6, 6.0, 7.1], "range": [1.5, 1.2, 1.1], "range_without_RPBE": [1.0, 0.9, 0.8]}}, "from_the_gas": {"about": "Of an ideal gas that is trapped at every collision, and then either leaves or takes this step, on 15 sites a nm².", "collisions_per_site_and_s_at_10_Pa": [11000.0, 9500.0, 8800.0], "log10_chance_per_collision": {"rev-vdW-DF2": [-6.7, -6.2, -5.8], "r²SCAN+rVV10": [-5.1, -4.9, -4.7], "optB88-vdW": [-7.1, -6.5, -6.1], "RPBE": [-18.3, -15.8, -14.0], "range": [13.2, 10.9, 9.3], "range_without_RPBE": [2.0, 1.6, 1.4]}}}, "in_rev-vdW-DF2": {"apart": {"N(CH3)3*": "N to 1 Al", "CH3N(CH2)CH3*": "C to 1 Ni; N to 1 Al", "H*": "H to 1 Al and 2 Ni"}, "along_the_path": {"before": {"eV_against_the_top_on_the_structures_mesh": -1.28, "parting_C6–H8_Å": 1.1, "bonded": "N to 1 Al"}, "top": {"eV_against_the_top_on_the_structures_mesh": 0.0, "parting_C6–H8_Å": 1.55, "bonded": "N to 1 Al; C to 1 Ni; H to 1 Ni"}, "after": {"eV_against_the_top_on_the_structures_mesh": -0.64, "parting_C6–H8_Å": 2.55, "bonded": "N to 1 Al; C to 1 Al and 1 Ni; H to 1 Al and 2 Ni"}}, "at_the_top": {"bonds_to_the_slab_Å": {"N5–Al(s)": [2.16], "C6–Ni(s)": [2.19], "H8–Ni(s)": [1.56]}, "own_bonds_Å": {"C1–N5": 1.48, "N5–C6": 1.49, "N5–C10": 1.48}, "bader_charge_e": -0.41, "bader_charges_e": {"C1": 0.29, "N5": -1.12, "C6": 0.1, "C10": 0.28}, "work_function_eV": {"clean": 4.89, "with_it": 3.68}, "d_band_centre_of_the_bonded_atoms_when_clean_eV": -1.53, "largest_move_of_a_slab_atom_Å": 0.2, "wavenumbers_cm-1": "1034i 78 105 110 190 210 258 297 353 416 430 502 653 722 799 960 994 1046 1072 1097 1164 1221 1228 1381 1401 1418 1425 1433 1441 1446 1658 2902 2915 2950 2978 2993 3010 3015 3042", "structure_Å": "C1 0.00 0.00 3.00; H2 0.35 -1.04 3.01; H3 0.76 0.61 2.50; H4 -0.14 0.36 4.04; N5 -1.28 0.06 2.26; C6 -1.78 1.46 2.13; H7 -0.98 2.18 2.31; H8 -2.84 1.19 1.03; H9 -2.59 1.66 2.85; C10 -2.27 -0.79 2.94; H11 -3.24 -0.72 2.42; H12 -1.93 -1.84 2.92; H13 -2.40 -0.46 3.99; Al(s) -1.07 -0.43 0.17; Ni(s) -1.96 2.00 0.02"}}, "notes": ["No barrier was sought between the gas and its adsorbed state."], "run_times": ["a search for a fragment's poses with the learned potential PET-MAD (77 atoms): 377 s on 16 vCPUs (AMD EPYC).", "a search for a step's saddles with the learned potential PET-MAD (77 atoms): 541 s on 16 vCPUs (AMD EPYC).", "rev-vdW-DF2 search for a saddle and its ends in our DFT code, with the learned potential PET-MAD choosing the steps (77 atoms): 462 s on 16 vCPUs (AMD EPYC).", "rev-vdW-DF2 relaxation of a slab in our DFT code (64 atoms): 23 s on 16 vCPUs (AMD EPYC).", "rev-vdW-DF2 single point on a slab in our DFT code, with a search for lower electronic states, 3 runs (64 to 77 atoms): 11 to 201 s each on 16 vCPUs (AMD EPYC).", "r²SCAN+rVV10 single point on a slab in our DFT code, with a search for lower electronic states, 2 runs (64 to 77 atoms): 71 to 97 s each on 16 vCPUs (AMD EPYC).", "optB88-vdW single point on a slab in our DFT code, with a search for lower electronic states, 2 runs (64 to 77 atoms): 18 to 43 s each on 16 vCPUs (AMD EPYC).", "RPBE single point on a slab in our DFT code, with a search for lower electronic states, 2 runs (64 to 77 atoms): 17 to 27 s each on 16 vCPUs (AMD EPYC).", "searches for saddles and their ends with a learned potential, and not DFT (77 atoms): 11 s on one shared H100.", "rev-vdW-DF2 force constants of an adsorbate by finite differences in our DFT code, 3 runs (77 atoms): 247 to 311 s each on 16 vCPUs (AMD EPYC)."]}